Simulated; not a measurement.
{"title": "A matched pair for the selective deposition of HfO₂: HfCp(NMe₂)₃, with no inhibitor, on Cu(111) and on InGaZnO₄", "precursor": "HfCp(NMe₂)₃ [(cyclopentadienyl)tris(dimethylamido)hafnium]", "series": ["Selective deposition: each precursor, with no inhibitor, on two surfaces. The first is bare Cu(111), and the second is amorphous InGaZnO₄ with 6.9 OH per nm²", "Selective deposition: HfCp(NMe₂)₃ [(cyclopentadienyl)tris(dimethylamido)hafnium], with no inhibitor, on two surfaces. The first is bare Cu(111), and the second is each member in turn"], "method": "Plane-wave PAW DFT, on periodic slabs. Learned potentials quenched any glass and proposed the poses and paths, and r²SCAN+rVV10 refined the lowest, so it gives the structures, bond lengths and charges. The other functionals' energies are single points on those structures, with hybrids only where the slab has a gap. A lower pose or path may exist, and only a few sorts of first reaction were searched.", "known_errors": "Such calculations failed our test of whether they predict a measured selectivity. A kinetic rule, which we fixed beforehand, turned their energies into a call of growth on one surface, on the other, or with no selectivity. It was right for 22 of 50 published cases (44%), where always saying “no selectivity” is right for 25. Of the 25 selective cases it got 6 and had 3 backwards, and it called 9 of the other 25 selective. Where all the functionals agreed it was right for 19 of 38. On 24 further cases it got 11, as does that same guess. This tests the slabs, the energies and that rule together, and says nothing of any one energy's accuracy. The simpler comparisons of rates that are given here weren't tested themselves, and neither they nor the methods' agreement should be read as a forecast of whether or where a film grows. Each surface is one small, ideal patch, which is taken to stay as it is. A rate is that of the most reactive site that was found, however scarce, so a face with few such sites can seem as reactive as one with many. Steps, grain boundaries, dirt, later reactions, the precursor's decomposition in the gas and the growth of nuclei are left out, so a ratio of first steps' rates isn't a film's selectivity. This method's transition states missed our check against measurements: r²SCAN+rVV10 put 18 of 19, mostly of small molecules on silicon and metals, lower against the gas than experiments do, and was off by 0.38 eV on average (76% of their mean size, or 3.7 decades in a rate at 250 °C), and rev-vdW-DF2 by 0.30 eV (59%). A second check judged r²SCAN+rVV10's mean errors by pass marks that we fixed beforehand. Its measurements are mostly of small molecules, and its desorptions mostly of weakly bound ones, near 200 K. The 55 free-energy barriers to desorption from metals were 22% off, mostly too high, which passes, but is no better than guessing one value for all (rev-vdW-DF2 was 30% off, mostly too low, and misses). Without Au and Ag r²SCAN+rVV10's error is 32%, which would miss. The 31 on bare oxides and graphite were 18% off, which passes (rev-vdW-DF2 was 29% off, and misses). The 20 prefactors of desorption were 1.5 decades off, mostly too high, which only just passes, but is no better than guessing one value for all. The 16 free-energy barriers to a first reaction on metals were 26% off, mostly too low, which misses (rev-vdW-DF2 was 26% off, mostly too low, and misses). The 14 free-energy barriers to a layer's decomposition on metals were 51% off, mostly too high, which misses, and is no better than guessing one value for all (rev-vdW-DF2 was 50% off, and misses). The worst was four times too high, in a perfect layer that left its fragments no free site, and 3 more layers gave no value. The 10 chances that a precursor reacts at a collision were 4.2 decades off, too high in 8, which misses, and is no better than guessing one value for all (rev-vdW-DF2 was 4.0 decades off, too high in 8, and misses). About half of those references are our estimates from the dose that saturates a face, whereas the calculation is for its best site. The 12 chances that H₂ or CH₄ reacts at a collision with a metal were 1.6 decades off, too high in 12, which passes (rev-vdW-DF2 was 1.0 decades off, too high in 10, and passes). The 43 full layers' densities were 27% off, which misses. On metals the outcome was right for 42 of 43 molecules that react on heating, and 18 of 27 that leave whole, which misses. Another 5 of its slowest cases hadn't ended. No rate was checked for a precursor of Mo, Ru or Hf, on a native oxide, or for any precursor on a layer. The InGaZnO₄ slab isn't in its lowest form. The values here count from the slab as it was prepared, unless they say otherwise.", "definitions": "Energies are electronic ones, in eV, with no zero-point term. A binding energy, a top and a reaction energy count from the surface and the molecule apart, and are negative where they lie lower. A reaction's top is its highest saddle, or what stands in for one, and its products may lie higher still. Its barrier is that top above the whole molecule's bound state, as it's given. No barrier was searched between that state and the gas or a path's start, so the desorption barrier is taken as the binding's size. A reaction's values are those of the site where its path was followed, and its product may lie lower at another. A table of the fastest reaction's rates takes each method's own fastest at each temperature. A star marks what is bound to the surface, and ·H a molecule or ligand that has taken up a hydrogen.", "rates": {"about": "Rates are by transition-state theory, from each named method's energies on r²SCAN+rVV10's structures, with a value for each temperature. The spread is the range of the methods' logarithms. rev-vdW-DF2 and optB88-vdW are close kin, so their agreement shows little. Gases are ideal, with their translation, rigid rotation, symmetry number and spin. Calculated vibrations are r²SCAN+rVV10's harmonic ones, of the whole molecule and of the surface's light atoms that it engages. A small imaginary one counts as real, and any under 50 cm⁻¹ is raised to that. Estimated vibrations come from a rule of ours, which turns a gas's rigid motions into soft vibrations and is fitted to calculated ones, so their prefactors are only typical ones. On 919 calculated states, most of them outside that fit, it misses the free energy's thermal part by 12% on average (about 13-fold in a rate at 280 °C), and by far more with bulky ligands, so it's shifted to match a like calculated state where there is one. Every site is taken to cover 0.2 nm², to match the calculated one, to ignore its neighbours and to trap each molecule that strikes it while it's empty. Desorption follows from that by detailed balance. “At once” marks a constant over kT/h, about 10¹³ s⁻¹, where this theory fails and no spread is given. A reaction's rate is how fast an unreacted site is converted for good, if that were its only reaction. A product can fall back until its by-product leaves, or until a further step uses it up, which is assumed to take a second. Only the time that a site spends unreacted is counted, so a rate can exceed that step's. An H atom that splits off an arriving molecule on a metal is assumed not to return. The rate includes the wait for a molecule, so it can't exceed the collisions, and methods that all reach that limit may still differ on the barrier. Tunnelling, other conformers and a weakly bound molecule's free gliding are left out, so the spread isn't the whole error. These are single steps on an ideal face, and not rates of growth.", "celsius": [150, 250, 350], "pressures_Pa": {"precursor": 10}}, "surfaces": {"Cu(111)": {"is": "bare Cu(111)", "work_function_eV": {"r²SCAN+rVV10": 4.93}}, "InGaZnO₄": {"is": "amorphous InGaZnO₄ with 6.9 OH per nm²", "note": "This is one patch of 1.2 nm² of one glass, whose sites differ from each other and from other patches'.", "slab's_band_edges_from_the_vacuum_eV": {"r²SCAN+rVV10": {"highest_filled": -5.87, "lowest_empty": -3.96}, "HSE06-D3(BJ)": {"highest_filled": -6.7, "lowest_empty": -3.64}}}}, "precursor_on_the_clean_surfaces": {"Cu(111)": {"cell": "0.88 nm², 64 atoms before the gas, 4×4 k-points and 510 eV", "doubts": ["Some of these results are doubtful; see the notes after them."], "whole_molecule": {"held_by": "3 bonds between its N and the face's Cu and 3 bonds between its Hf and the face's Cu", "shortest_distances_Å": {"its N to the face's Cu": 2.24, "its Hf to the face's Cu": 3.09}, "its_most_stretched_bond": "Hf–N, by 4%", "bader_charge_of_the_bound_molecule_e": 0.0, "binding_energy_eV": {"r²SCAN+rVV10": -1.37, "rev-vdW-DF2": -0.8, "optB88-vdW": -1.01, "spread": "0.57 eV (42%)"}, "vibrations": "calculated", "desorption": {"log10_prefactor_per_second_at_250_C": 21.4, "log10_rate_constant_per_second": {"r²SCAN+rVV10": [5.9, 8.9, 10.8], "rev-vdW-DF2": [12.6, "at once", "at once"], "optB88-vdW": [10.1, 12.3, "at once"], "spread": [6.7, null, null]}}}, "fastest_reaction_by_r²SCAN+rVV10_at_250_C": {"equation": "HfCp(NMe₂)₃ → C₁₁H₂₂HfN₃* + H*, by C–H scission", "doubts": ["Some of these results are doubtful; see the notes after them."], "sort": "scission of one of its C–H bonds", "lengths_at_its_top_Å": {"C–H, parting": 1.83}, "bader_charge_of_the_gas's_atoms_at_its_end_e": 0.03, "barrier_eV": {"r²SCAN+rVV10": 0.72, "rev-vdW-DF2": 0.46, "optB88-vdW": 0.47, "spread": "0.26 eV (36%)"}, "reaction_energy_eV": {"r²SCAN+rVV10": -0.87, "rev-vdW-DF2": -0.5, "optB88-vdW": -0.7, "spread": "0.37 eV (43%)"}, "vibrations": "calculated", "log10_prefactor_per_second_at_250_C": 15.0, "notes_on_the_results": {"doubts": ["By r²SCAN+rVV10 at 250 °C its H could return within a second, so its rate holds only if that H is carried off."]}}, "log10_rate_of_the_fastest_reaction_per_site_per_second": {"r²SCAN+rVV10": [4.1, 3.9, 3.3], "rev-vdW-DF2": [2.5, 1.6, 0.9], "optB88-vdW": [4.0, 3.3, 2.5], "spread": [1.6, 2.3, 2.4]}, "other_reactions": [{"equation": "HfCp(NMe₂)₃ → Hf(C₅H₅)(NMe₂)₂* + NMe₂*", "doubts": ["Some of these results are doubtful; see the notes after them."], "r²SCAN+rVV10": {"reaction_energy_eV": -1.3}, "notes_on_the_results": {"doubts": ["At 250 °C its product mostly falls back.", "On its path the molecule comes near its periodic image, so the values include that contact."]}}, {"equation": "HfCp(NMe₂)₃ → Hf(NMe₂)₃* + C₅H₅*", "doubts": ["Some of these results are doubtful; see the notes after them."], "r²SCAN+rVV10": {"reaction_energy_eV": -1.75}, "notes_on_the_results": {"doubts": ["Another proposed path, which might be lower, came to nothing in DFT.", "On its path the molecule comes near its periodic image, so the values include that contact.", "Its reaction energy is that of a lower form of the product, to which no way was calculated."]}}], "notes_on_the_results": {"doubts": ["The bound molecule comes within 2.3 Å of its periodic image, so its energy includes that contact."]}}, "InGaZnO₄": {"cell": "1.16 nm², 105 atoms before the gas, 1×1 k-points and 540 eV", "whole_molecule": {"held_by": "1 bond between its Hf and the face's O, 1 bond between its N and the face's Ga and 1 hydrogen bond between its N and the face's H", "shortest_distances_Å": {"its Hf to the face's O": 2.13, "its N to the face's Ga": 1.99, "its N to the face's H": 1.66}, "its_most_stretched_bond": "Hf–N, by 13%", "bader_charge_of_the_bound_molecule_e": 0.18, "binding_energy_eV": {"r²SCAN+rVV10": -2.53, "rev-vdW-DF2": -2.13, "optB88-vdW": -2.57, "HSE06-D3(BJ)": -2.48, "ωB97M-V": -2.64, "spread": "0.51 eV (20%)"}, "vibrations": "calculated", "desorption": {"log10_prefactor_per_second_at_250_C": 22.8, "log10_rate_constant_per_second": {"r²SCAN+rVV10": [-6.0, -0.5, 3.3], "rev-vdW-DF2": [-1.2, 3.4, 6.5], "optB88-vdW": [-6.5, -0.9, 2.9], "HSE06-D3(BJ)": [-5.3, 0.1, 3.7], "ωB97M-V": [-7.2, -1.5, 2.4], "spread": [6.0, 4.9, 4.1]}}}, "fastest_reaction_by_r²SCAN+rVV10_at_250_C": {"equation": "O–H* + HfCp(NMe₂)₃ → O–Hf(C₅H₅)(NMe₂)₂* + HNMe₂", "doubts": ["Its top is the highest structure on the lowest way through all that DFT's search calculated, and may be no true saddle.", "Some of these results are doubtful; see the notes after them."], "sort": "exchange of its NMe₂ with the face's O–H", "lengths_at_its_top_Å": {"O–H, parting": 1.14, "H–N, forming": 1.39, "Hf–O, forming": 2.12}, "barrier_eV": {"r²SCAN+rVV10": 0.02, "rev-vdW-DF2": 0.02, "optB88-vdW": 0.02, "HSE06-D3(BJ)": 0.03, "spread": "0.01 eV"}, "reaction_energy_with_the_by_product_in_the_gas_eV": {"r²SCAN+rVV10": -2.33, "rev-vdW-DF2": -2.06, "optB88-vdW": -2.44, "HSE06-D3(BJ)": -2.36, "spread": "0.38 eV (16%)"}, "desorption_barrier_of_the_by_product_eV": {"r²SCAN+rVV10": 0.33, "rev-vdW-DF2": 0.22, "optB88-vdW": 0.29, "HSE06-D3(BJ)": 0.25, "spread": "0.11 eV (33%)"}, "vibrations": "calculated", "notes_on_the_results": {"doubts": ["An approximate top stands in for its transition state, so its rate is rough."]}}, "log10_rate_of_the_fastest_reaction_per_site_per_second": {"r²SCAN+rVV10": [4.1, 4.1, 4.0], "rev-vdW-DF2": [4.1, 4.1, 4.0], "optB88-vdW": [4.1, 4.1, 4.0], "HSE06-D3(BJ)": [4.1, 4.1, 4.0], "spread": [0.0, 0.0, 0.0]}, "other_reactions": [{"equation": "O–H* + HfCp(NMe₂)₃ → O–Hf(NMe₂)₃* + CpH", "doubts": ["Some of these results are doubtful; see the notes after them."], "r²SCAN+rVV10": {"reaction_energy_with_the_by_product_in_the_gas_eV": -1.87, "the_same_with_the_product_settled_to_a_lower_form_which_the_rates_do_not_use_eV": -2.18}, "notes_on_the_results": {"doubts": ["On its path the molecule comes near its periodic image, so the values include that contact."]}}, {"equation": "HfCp(NMe₂)₃ → Hf(C₅H₅)(NMe₂)₂* + NMe₂*, with further changes of bonds, and then C₂H₇N leaves to the gas, taking the face's H with it", "no_result": "DFT followed it, but its top, its product or its rate was unsound, so its values are left out. As calculated it wasn't clearly faster than those that are given, though it might be."}]}}, "comparison": {"about": "These are calculated steps on ideal slabs, and no forecast of whether or where a film grows, even where the methods agree. A rule that we built on such steps called 22 of 50 published cases of selective deposition rightly (44%), where always saying “no selectivity” gets 25. What follows comes from the same states as the rates above. The precursor's uptake is how often an empty site gains it for at least a second. Where the bound molecule stays that long, every collision is assumed to count, less any that a calculated saddle before that state turns back. Otherwise it's the collisions times the chance of its likeliest reaction that leaves its central atom there. It has a range where a product can fall back or carry that atom off, or where the whole molecule, if it ignored its neighbours, would fill most sites but leaves within a second, as the further step that uses that state up takes a second or no time. Where r²SCAN+rVV10 has a by-product leave within that second, its calculated exit is the further step, and gives no range.", "log10_of_the_precursor's_uptake_on_Cu(111)_over_that_on_InGaZnO₄": {"r²SCAN+rVV10": [0.0, -0.1, -0.8], "rev-vdW-DF2": [-1.6, -2.5, -3.1], "optB88-vdW": [-0.1, -0.8, -1.6], "spread": [1.6, 2.4, 2.3]}, "at_250_C": "By r²SCAN+rVV10, on Cu(111) the precursor is taken up by reacting (HfCp(NMe₂)₃ → C₁₁H₂₂HfN₃* + H*, by C–H scission), at about 10^4 s⁻¹. On Cu(111) that holds only if the H that it loses doesn't return, which is unlikely unless it reacts further, as the step is uphill in free energy even with that H gone as H₂. On InGaZnO₄ the precursor binds by 2.5 eV and stays, and is assumed to be taken up at every collision, which is an upper limit, as any barrier on its way in is left out. Its calculated uptake is within tenfold on the two by r²SCAN+rVV10 and optB88-vdW, but at least tenfold faster on InGaZnO₄ by rev-vdW-DF2. It's over 1 s⁻¹ on both by all 3 methods."}, "run_times": {"about": "Measured hours of all the calculations that this pair draws on, most of which other records share. A card is a GPU.", "programs": ["dft", "dft", "PET-MAD-S 1.6.0", "dft-python", "simple-dftd3 1.7"], "r²SCAN+rVV10": {"core_hours": 1357.82}, "rev-vdW-DF2": {"core_hours": 53.58}, "optB88-vdW": {"core_hours": 48.52}, "HSE06-D3(BJ)": {"core_hours": 28.31}, "ωB97M-V": {"core_hours": 46.47, "card_hours": 0.01}, "searches, and other runs": {"core_hours": 337.1, "card_hours": 0.16}}}